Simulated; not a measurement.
{"formula": "W5RuPt4", "space_group": "P4/mmm", "property": "electric field gradients and quadrupole couplings", "method": {"name": "r²SCAN", "program": "dft", "known_error": "These runs use's own PAW data, which differ from the ground state's."}, "notes": ["The gradients are for atoms at rest. Vzz is the tensor's principal value of largest size. A coupling is the size of eQVzz/h, for the isotope's tabulated quadrupole moment Q (Stone, IAEA, INDC(NDS)-0833, 2021). A site's number counts its element's sites in the structure's order.", "Spin–orbit coupling is left out, which can move the gradients at and beside W and Pt. In our tests it moved some heavy elements' by next to nothing, and Bi's in Bi₂Se₃ by over half."], "caution": "Some of these results are doubtful; see the notes after them.", "structure": {"cell": {"a": 2.731, "c": 20.335}, "sites": [["W", "1a", 0, 0, 0], ["W", "2g", 0, 0, 0.2029], ["W", "2g", 0, 0, 0.4068], ["Ru", "1d", 0.5, 0.5, 0.5], ["Pt", "2h", 0.5, 0.5, 0.1013], ["Pt", "2h", 0.5, 0.5, 0.3033]], "relaxed_in": "r²SCAN", "starting_structure": "a calculated one from the Alexandria database"}, "values": {"sites": {"W1": {"Vzz_1e21_V_per_m2": 3.27, "asymmetry": 0.0}, "W2": {"Vzz_1e21_V_per_m2": 3.77, "asymmetry": 0.0}, "W3": {"Vzz_1e21_V_per_m2": 5.51, "asymmetry": 0.0}, "Ru": {"Vzz_1e21_V_per_m2": 1.23, "asymmetry": 0.0, "isotope": "101Ru", "quadrupole_coupling_size_MHz": 13.7, "highest_NQR_line_MHz": 4.12}, "Pt1": {"Vzz_1e21_V_per_m2": -13.9, "asymmetry": 0.0, "Vzz_axis": "along c"}, "Pt2": {"Vzz_1e21_V_per_m2": -15.2, "asymmetry": 0.0, "Vzz_axis": "along c"}}}, "ground_state": {"method": "r²SCAN", "program": "dft", "energy_above_hull_meV_per_atom": 90, "magnetic_order": "none"}, "notes_on_the_results": {"notes": ["By Löwdin's projections in the DFT code, Pt1's d orbitals hold 8.81 electrons, and dxy + dx²−y² − (dxz + dyz)/2 − dz² is +0.04, with z along the axis of Vzz; Pt2's d orbitals hold 8.82 electrons, and dxy + dx²−y² − (dxz + dyz)/2 − dz² is +0.03, with z along the axis of Vzz. These counts move charge from anions to cations, so they compare only between sites with like neighbours, and to about 0.03 electron. A positive imbalance makes Vzz more positive, but uneven p orbitals, which aren't counted, often outweigh it.", "The gradient at Pt1 and Pt2 is what is left of large parts that cancel.", "At W1, W2, W3 and Ru, a coarser mesh of k-points may change the gradient by up to a quarter, or by 0.04 × 10²¹ V/m² where it is small.", "We haven't compared a gradient at W1, W2, W3, Pt1 and Pt2 with measurement, so the known error doesn't cover it."]}, "run_times": {"this_property": ["r²SCAN single point with electric field gradients (10 atoms, 2,646 k-points): 3.4 min on 4 vCPUs (Intel Xeon).", "r²SCAN single point with electric field gradients on a coarser k-mesh as a check (10 atoms, 1,296 k-points): 52 s on 4 vCPUs (Intel Xeon).", "r²SCAN single point (10 atoms, 676 k-points): 79 s on 4 vCPUs (Intel Xeon).", "Together these used 22 vCPU-minutes."]}}